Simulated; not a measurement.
{"formula": "Y2Cu2In", "space_group": "P4/mbm", "property": "Bader charges", "method": {"name": "r²SCAN, with Bader's analysis of the density", "program": "our DFT code", "known_error": "In our tests on over 100 crystals, our DFT code's and VASP's mean charges of an element differed by 0.01 e in the median, and by about 0.3 e at most, in perchlorates, where our DFT code's match a calculation with all the electrons."}, "notes": ["A Bader charge is not an oxidation state: in a salt it's usually smaller, and in an alloy it also counts how the atoms share the space.", "Our own script averages the atoms' charges, and gives any maximum of the density on a bond between two like atoms of a non-metal or metalloid to those atoms.", "Electrons between the atoms, as in an electride, count as an atom's unless the density has a maximum there."], "values": {"mean_charges_e": {"Y": 1.6, "Cu": -1.17, "In": -0.84}, "mean_basin_volumes_Å3": {"Y": 16.3, "Cu": 21.6, "In": 29.6}}, "structure": {"cell": {"a": 7.503, "c": 3.744}, "sites": [["Y", "4g", 0.1739, 0.6739, 0], ["Cu", "4h", 0.381, 0.881, 0.5], ["In", "2b", 0, 0, 0.5]], "relaxed_in": "r²SCAN", "starting_structure": "a calculated one from the Materials Project"}, "ground_state": {"method": "r²SCAN", "program": "our DFT code", "energy_above_hull_meV_per_atom": 0, "magnetic_order": "none"}, "run_times": {"this_property": ["Our DFT code, r²SCAN single point with Bader charges (10 atoms, 400 k-points): 24 s on 4 vCPUs (AMD EPYC)."]}}